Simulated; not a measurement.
{"formula": "MgIrIn", "space_group": "Fddd", "property": "orbital make-up of the electronic states", "method": {"name": "r²SCAN, with Löwdin's projections of the states", "program": "our DFT code", "known_error": "In our tests on 61 crystals, our DFT code and VASP agreed within 0.05 eV on a centre and 1 point on a share nine times in ten, but another choice of orbitals often changes a share by 10 to 60% of itself, and typically moves a centre by 0.1 eV, or by 0.3 for an early metal's d and 0.7 for a metal's p."}, "notes": ["Our DFT code projects the states on free atoms' orbitals, made orthogonal by Löwdin's method, and our own script averages over energy, so counts and shares are approximate.", "A shell's centre is the mean energy of the middle 80% of its filled states, over all its element's atoms, and its marks are the means around their 10% and 90% points. Its count includes its share of the bonds, so a formally empty shell has one too.", "Energies are from the Fermi level, and states are counted down to −12 eV, or −17 for In 5s and In 5p. A shell may have gaps between its marks, so its centre is a mean and needn't be a level. Weight in a distant band can pull a mark far out, and the centre too.", "Densities of states are of both spins, and are converged to about 5%, except beside narrow peaks and in dips. Those at the Fermi level are averaged over about 0.1 eV, so beside a steep edge they take in its tail.", "The rest of the states lies in shells that aren't named, such as most elements' outer s, or in no orbital, as between the atoms. Most metals' empty p shells aren't projected on, so their neighbours' counts and shares take in part of that weight.", "These states are calculated without spin–orbit coupling, which would split In 5p and Ir 5d."], "caution": "The crystal's structure or ground state is in some doubt; see the notes after the results.", "values": {"filled_shells": {"Ir 5d": {"electrons_per_atom": 8.4, "centre_eV": -2.52, "lower_mark_eV": -4.3, "upper_mark_eV": -0.7}, "In 5s": {"electrons_per_atom": 1.2, "centre_eV": -6.13, "lower_mark_eV": -8.6, "upper_mark_eV": -2.3}, "In 5p": {"electrons_per_atom": 2.4, "centre_eV": -3.55, "lower_mark_eV": -6.9, "upper_mark_eV": -0.7}}, "states_at_the_fermi_level_per_eV_per_atom": 0.37, "mean_states_per_eV_per_atom_in_ranges_from_the_fermi_level": {"−1.5 to 0 eV": 0.54, "−0.3 to 0 eV": 0.43, "0 to 0.3 eV": 0.41, "0 to 1.5 eV": 0.35}, "shares_at_the_fermi_level_percent": {"Ir 5d": 44, "In 5p": 31, "In 5s": 3, "the rest": 22}, "states_at_the_fermi_level_per_eV_per_atom_of_its_element": {"Ir 5d": 0.49, "In 5s": 0.038, "In 5p": 0.35}}, "structure": {"origin_choice": 2, "cell": {"a": 5.206, "b": 10.06, "c": 17.794}, "sites": [["Mg", "16g", 0.125, 0.125, 0.0279], ["Ir", "16g", 0.125, 0.125, 0.4959], ["In", "16f", 0.125, 0.4733, 0.125]], "relaxed_in": "r²SCAN", "starting_structure": "a calculated one, made by putting other elements into a structure from the Materials Project or the Crystallography Open Database and relaxing it with the learned potential PET-OMat"}, "ground_state": {"method": "r²SCAN", "program": "our DFT code", "energy_above_hull_meV_per_atom": 57, "magnetic_order": "none"}, "notes_on_the_results": {"notes": ["Within 1.5 eV of the Fermi level the density of states, per eV and atom and averaged over about 0.1 eV, is highest (0.92) at −0.65 eV. It stays above half of that from −1.08 to −0.18 eV. Within 1.5 eV of the Fermi level it is lowest (0.24) at +1.45 eV.", "The remaining notes are on the crystal's structure and ground state.", "The crystal lies 57 meV per atom above another structure of this formula, one built by analogy with a form of MgRhIn, in space group P4_2/mmc."]}, "run_times": {"this_property": ["Our DFT code, r²SCAN single point with density of states (12 atoms, 8×8×8 k-mesh, 15×15×15 k-mesh for the density of states): 58 s on 16 vCPUs (AMD EPYC)."]}}